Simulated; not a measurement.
{"formula": "Cu(OH)Cl", "space_group": "P2_1/c", "property": "band gap", "method": {"name": "HSE06, without phonons or spin–orbit coupling", "program": "dft", "known_error": "In our tests on nine magnetic oxides of copper, HSE06's gap was always wider than the measured one, by 1.4 eV on average."}, "notes": ["Whether the gap is direct is judged in the zone of the magnetic cell, which is twice as large as the crystal's primitive cell and folds its bands.", "Excitations within a partly filled d shell can absorb light far below this gap.", "The remaining notes are on the crystal's structure and ground state.", "r²SCAN+rVV10 can choose the wrong magnetic order, or give one to a crystal that really has none."], "caution": "The crystal's structure or ground state is in some doubt; see the notes after the results.", "values": {"band_gap_eV": 3.31, "gap_type": "indirect, but nearly direct", "least_direct_gap_eV": 3.33, "sizes_of_the_largest_moments_within_atomic_spheres_μB": {"Cu": 0.75}}, "measured": ["Measured: band gap 2.4 eV (monoclinic Phase-I, powder, UV/Vis absorption).", "Measured: optical gap 2.4 eV (roughly, taking the absorption edge as indirect, at room temperature, by optical absorption, on a powder)."], "structure": {"cell": {"a": 6.196, "b": 6.619, "c": 5.525, "beta": 117.81}, "sites": [["Cu", "4e", 0.0294, 0.117, 0.2796], ["O", "4e", 0.1199, 0.6465, 0.9667], ["H", "4e", 0.2976, 0.6612, 0.0635], ["Cl", "4e", 0.3154, 0.0884, 0.1332]], "relaxed_in": "r²SCAN+rVV10", "starting_structure": "a calculated one from the Materials Project"}, "ground_state": {"method": "r²SCAN+rVV10", "program": "dft", "energy_above_hull_meV_per_atom": 0, "band_gap_eV": 0.93, "magnetic_order": "antiferromagnetic"}, "notes_on_the_results": {"notes": ["The remaining notes are on the crystal's structure and ground state.", "Learned potentials relaxed some other structures of this formula and put them higher, and DFT didn't calculate them, so one may still be lower.", "In its magnetic order, a distortion shifts atoms by up to 0.01 Å, which is averaged out in the structure that is given."]}, "run_times": {"this_property": ["HSE06 single point with band energies (32 atoms, 24 k-points, bands at 6 k-points, spin-polarised): 1.8 min on 16 vCPUs (AMD EPYC)."]}}